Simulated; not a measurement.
{"formula": "CsSbF6", "space_group": "R-3", "property": "large polarons", "method": {"name": "r²SCAN, by Fröhlich's model and Feynman's solution of it, from the band masses, the Born charges and the vibrations at Γ", "program": "dft", "known_error": "In our tests on six simple semiconductors and halides, the electrons' coupling lay within 20% of the value that follows from measurements in five (listed by Devreese, arXiv:cond-mat/0004497) and was half of it in CuCl (whose measured phonon we took from memory), and holes, edges of d or f bands and compounds of Pb, Bi or Po weren't tested."}, "notes": ["Spin–orbit coupling is left out. Where an edge is made of the levels of Sb, other than s levels, it can change that carrier's mass severalfold, and the other values change with the mass.", "Masses are in electron masses, at the polar phonons' energy from each band edge, and α is the Fröhlich coupling. The model leaves out short-range forces, which can trap a carrier whatever its α.", "Here k is in the reciprocal vectors of the cell that is given.", "The remaining notes are on the crystal's structure and ground state.", "The gap of a halide in r²SCAN is typically 25 to 35% too narrow, by our tests."], "caution": "Some of these results are doubtful; see the notes after them.", "structure": {"cell": {"a": 7.867, "c": 8.088}, "sites": [["Cs", "3a", 0, 0, 0], ["Sb", "3b", 0, 0, 0.5], ["F", "18f", 0.051, 0.2156, 0.6376]], "relaxed_in": "r²SCAN", "starting_structure": "a measured one from the Crystallography Open Database"}, "values": {"electron_frohlich_coupling": 6.47, "electron_polaron_binding_meV": null, "electron_polaron_mass_m_e": null, "hole_frohlich_coupling": 31.0, "hole_polaron_binding_meV": null, "hole_polaron_mass_m_e": null, "mean_longitudinal_polar_phonon_meV": 25}, "ground_state": {"method": "r²SCAN", "program": "dft", "energy_above_hull_meV_per_atom": 0, "magnetic_order": "none"}, "notes_on_the_results": {"notes": ["ε∞ is 2.04 and ε₀ is 4.66, and 1/ε∞ − 1/ε₀, as a mean over directions, is 0.276. The longitudinal polar modes that screen most lie between 11 and 83 meV. One mean stands for them only roughly.", "Electrons, at Γ: the conductivity mass is 0.84, and α uses ⟨√m⟩² = 0.84. Summed over the polar modes, α is 6.47, and with a mean phonon of 25 meV the length √(ħ/2mω) is 13.5 Å. The polaron is bound by 182 meV, and its mass is 8.1. The polaron's binding and mass count as no value, since so strongly coupled a carrier may well trap itself and hop, which a large polaron's model doesn't describe.", "Holes, at the zone-boundary point k = (0.5, 0, 0.5): the conductivity mass is 14, and α uses ⟨√m⟩² = 19. Summed over the polar modes, α is 31.03, and with a mean phonon of 25 meV the length √(ħ/2mω) is 2.8 Å. The polaron is bound by 2600 meV, and its mass is 360000. With the band's anisotropy, the coupling is taken to add to the polaron's mass as α = 34.36 would in a round band. By direction and band, the masses run from about 9.7 to 46 or more, so one mass stands for them only roughly. The polaron's binding and mass count as no value, since so strongly coupled a carrier may well trap itself and hop, which a large polaron's model doesn't describe."]}, "run_times": {"this_property": ["r²SCAN DFPT Γ-point phonons, permittivity and Born charges with their ground state (8 atoms, 81 k-points, further k-points of its own for the field's response): 20 s on 16 vCPUs (AMD EPYC).", "r²SCAN single point with band energies, 2 runs (8 atoms, 81 k-points): 10 s (bands at 77 k-points) and 16 s (bands at 189 k-points) on 4 vCPUs (AMD EPYC).", "Together these used 7.1 vCPU-minutes."]}}